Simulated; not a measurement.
{"formula": "Tl3InCr2Cl9", "space_group": "P-3m1", "property": "magnetic ground state among collinear orders", "method": {"name": "r²SCAN+U+rVV10 (U = 1 eV on Cr)", "program": "dft", "known_error": "On oxides and halides with a U in our tests, it told rightly whether a magnet has a net moment or is an antiferromagnet in 158 of 184, missed measured ordered moments by 0.3 μB on average, and gave an order to 10 of 11 that really have none. Its competing phases and elements may have used any of our builds. Put on one zero, their energies agreed within 0.13 meV per atom in nine of ten, but about one magnetic run in fifty ended in another state."}, "notes": ["The moments are spins alone, and a site's is that within a sphere whose radius is about 0.4 of its atom's shortest bond.", "The values with spin–orbit coupling rest on a further run, with no atom moved and the spins started along c. All the others leave it out."], "caution": "Some of these results are doubtful; see the notes after them.", "values": {"magnetic_order": "antiferromagnetic", "kind_of_order_is_decided_in_this_method": true, "net_moment_μB_per_formula_unit": 0.0, "site_moments_μB": {"Cr": [3.6, -3.6]}, "with_spin_orbit": {"sizes_of_spin_moments_μB": {"Cr": 3.6}}, "without_it_on_the_same_k_points": {"sizes_of_spin_moments_μB": {"Cr": 3.6}}, "list_of_orders": [{"order": "the ground state's order (spins opposed in none of the Cr–Cr pairs at 4.95 Å and all at 7.25 Å)", "energy_meV_per_magnetic_atom": -85}, {"order": "spins opposed in 1/3 of the Cr–Cr pairs at 4.95 Å and 1/3 at 7.25 Å", "energy_meV_per_magnetic_atom": -2.9}, {"order": "parallel spins", "energy_meV_per_magnetic_atom": 0}, {"order": "spins opposed in 2/3 of the Cr–Cr pairs at 4.95 Å and 2/3 at 7.25 Å", "energy_meV_per_magnetic_atom": 65}, {"order": "spins opposed in all of the Cr–Cr pairs at 4.95 Å and all at 7.25 Å", "energy_meV_per_magnetic_atom": 98}]}, "structure": {"cell": {"a": 7.104, "c": 8.748}, "sites": [["Tl", "1a", 0, 0, 0], ["Tl", "2d", "1/3", "2/3", 0.317], ["In", "1b", 0, 0, 0.5], ["Cr", "2d", "1/3", "2/3", 0.8419], ["Cl", "3e", 0.5, 0, 0], ["Cl", "6i", 0.1715, 0.8285, 0.6759]], "relaxed_in": "r²SCAN+U+rVV10 (U = 1 eV on Cr)", "starting_structure": "a calculated one from the Alexandria database"}, "ground_state": {"method": "r²SCAN+U+rVV10", "program": "dft", "energy_above_hull_meV_per_atom": 54}, "notes_on_the_results": {"notes": ["By their coarse meshes of k-points, the list's energies can be several meV off.", "Spins are parallel out to 7.10 Å, and opposed in all of the Cr–Cr pairs at 7.25 Å and in none at 8.66 Å. The spins form (001) layers 2.8 to 6.0 Å apart, two up and two down. The pairs that Cl bridges at over 140° are Cr–Cl–Cr at 4.95 Å (180°), all parallel.", "This is the lowest state found from 19 collinear starts. The list's distances and energies, per Cr, are from rougher runs with fewer k-points, on one structure close to the final one. With the two compared states relaxed and with the full k-points, this state lies 56 meV per Cr below parallel spins. The list leaves out further states, from +182 up.", "The electrons with a U may settle in several states, and this is the lowest that a search found in this cell.", "The crystal comes out as a metal with its U, which suits insulators: a U favours moments, and an order of charges or orbitals that would open a gap can be missed."]}}